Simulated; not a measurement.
{"fragment": "COOH", "formula": "CHO2", "covered_by": "(Cp)*, 2 in the cell, or 1.3 a nm²", "abbreviations": {"Cp": "cyclopentadienyl, C5H5"}, "face": "Ru(0001)", "about": "Part of a network of reactions for the thermal atomic layer deposition of Ru on itself. The slab was cut from the crystal at rev-vdW-DF2's lattice (a = 2.711, c = 4.276 Å), and is 6.4 Å thick, with its lowest 50% of atoms held. In rev-vdW-DF2's tests of this slab with Cl, CO and an adatom, a finer k-mesh than the energies' moved an energy of adsorption by up to 0.01 eV (0.5%), a wider cell (where the site was the same) by 0.01 eV (0.6%), and more held layers by 0.07 eV (3.3%), where the percentages are of those energies' mean size.", "method": "Plane-wave PAW DFT in our DFT code. rev-vdW-DF2 made the structures and vibrations, from starts that learned potentials proposed, and r²SCAN+rVV10, optB88-vdW and RPBE are single points on those structures. optB88-vdW is close kin to rev-vdW-DF2, so their agreement shows little. RPBE has no dispersion, so it binds large fragments too weakly, to the slab and to each other. A star marks what is adsorbed. Energies are electronic, with no zero-point energy unless they say so. PET-MAD ran with D3 dispersion. The slab is Ru100, with its lowest 50 atoms held, in a cell of 1.59 nm² by 22.5 Å, with a dipole correction. Its k-mesh is 2×2 shifted for structures and 3×3 shifted for energies, which are extrapolated from a Gaussian smearing of 0.2 eV. Each energy had a search for lower electronic states. rev-vdW-DF2's also tested for a magnet, and the other methods have spin only where it found one. In a bond or a structure the slab's atoms are marked (s) and the layer's (l), and z is from the slab's highest atom under the layer alone. Atoms count as bonded within 1.22 times the sum of their covalent radii plus 0.1 Å, and hollows of different stacking aren't told apart. Wavenumbers are with the slab held still, so by the reduced mass the stretch of a bond to one of its atoms is too low, by up to about half where that atom is much the lighter. The layer is held still too, so the stretch of a heavy atom's bond to one of its light atoms can be several times too low. The layer's copies are spectators, and whatever the equation names is added to them. Every structure has that same count, which stay whole on the slab but are arranged anew, and its energy is taken against the layer alone, as its own search arranged it, which needn't be the lowest way. What is added can squeeze the spectators into the rest of a small cell, which can cost more than on a wide face at this coverage. Only a metal atom that is added, bare or in a complex, may bond to spectators, and not if one of its ligands is their like. Any other bond to one counts as another species, and so as another step. Whether such a layer would form, or last at a process's temperature, isn't tested here.", "the_layer_alone_in_rev-vdW-DF2": {"copies_by_their_bonds": {"C to 1 Ru (×5)": 2}}, "known_errors": ["Against 9 binding energies of H, O and small molecules on Ru, Rh and Ir, derived from measurements, the mean absolute error was 0.33 eV (29% of the mean size) in rev-vdW-DF2, 0.49 (43%) in r²SCAN+rVV10, 0.33 (29%) in optB88-vdW and 0.29 (25%) in RPBE. In rev-vdW-DF2, all of them were too strong. RPBE's error is mostly that of NH₃ and two alkanes, which it binds too weakly or not at all. In rev-vdW-DF2, 7 differences between them of over 0.2 eV (0.61 on average) were 25% off, and 100% had the right sign. So rev-vdW-DF2 missed our pass mark (0.2 eV and 25%, with differences under 50% off and 85% right in sign). Trends between faces are barely tested. No measured case had a halogen, a precursor or a large ligand, or was on Mo or a compound.", "That check is of clean faces. Among spectators only two values were checked, water's binding among O on Ru and CO's barrier to burning among O on Rh (with 0.44 of a layer, against the measured 0.5), and the mean absolute error was 0.18 eV (20% of the mean size) in rev-vdW-DF2, 0.33 (37%) in r²SCAN+rVV10, 0.18 (21%) in optB88-vdW and 0.27 (30%) in RPBE. These are too few for a pass.", "A lower arrangement may exist. A fragment that is no step's reactant has seldom had such a start.", "Of 161 random states and tops on covered faces, a search twice as long from another seed found one lower by over 0.1 eV for 29 (18%), by 1.12 eV at most, and only a higher one for 25. It found one for 1 of the 2 that had none.", "In 14 random cases with no spin in the narrower cells, VASP's r²SCAN+rVV10 gave the saddles' heights over their two ends within 0.008 eV of this program's on average (1.0% of their mean size), and 0.04 eV at worst."], "search": "The learned potential PET-MAD relaxed 73 starts, and then 32 changes to the lowest. Some were set aside, as it bonded to a spectator (5 starts); a spectator broke up (1 start). Another learned potential relaxed the lowest again. DFT relaxed 4 of the proposed structures.", "reaction": "2 H2O(g) + CH4(g) → COOH* + 3.5 H2(g)", "its_energy_eV": {"covered": {"rev-vdW-DF2": 0.89, "r²SCAN+rVV10": 0.97, "optB88-vdW": 0.83, "RPBE": 1.97, "range": "1.14 eV, 98% of their mean size (0.14 eV without RPBE)", "signs": "agree"}, "clean": {"rev-vdW-DF2": 1.01, "r²SCAN+rVV10": 1.11, "optB88-vdW": 0.96, "RPBE": 1.88}}, "rise_from_the_clean_face_eV": {"rev-vdW-DF2": -0.12, "r²SCAN+rVV10": -0.14, "optB88-vdW": -0.13, "RPBE": 0.09, "range": "0.23 eV, 192% of their mean size (0.02 eV without RPBE)", "signs": "differ, but only by RPBE's"}, "in_rev-vdW-DF2": {"bonded": "O to 1 Ru; C to 1 Ru", "bonded_on_the_clean_face": "O to 1 Ru; C to 1 Ru", "bonds_to_the_slab_Å": {"O1–Ru(s)": [2.18], "C2–Ru(s)": [2.02]}, "own_bonds_Å": {"O1–C2": 1.27, "C2–O3": 1.35, "O3–H4": 0.98}, "bader_charge_e": -0.48, "bader_charges_e": {"O1": -1.11, "C2": 1.15, "O3": -1.08, "H4": 0.56}, "work_function_eV": {"the_layer_alone": 4.33, "with_it": 4.47}, "wavenumbers_cm-1": "74 143 197 256 343 481 613 691 1091 1205 1412 3512", "to_the_nearest_spectators_Å": ["O1–H(l) 2.11", "C2–H(l) 2.57"], "structure_Å": "O1 0.00 0.00 2.01; C2 0.51 -1.15 1.82; O3 0.69 -1.87 2.94; H4 1.05 -2.74 2.65; Ru(s) -0.25 0.64 -0.06; Ru(s) 1.06 -1.72 -0.04; H(l) -2.05 0.11 2.51; H(l) 2.89 -0.49 2.53"}, "notes": ["Some of the clean face's values are from a cell of another width."], "run_times": ["a search for a fragment's layers with the learned potential PET-MAD (180 atoms): 3,117 s on 16 vCPUs (AMD EPYC).", "anneals by molecular dynamics, and relaxations with a learned potential, and not DFT (120 atoms): 111 s on one shared H100.", "relaxations with a learned potential, and not DFT, 2 runs (120 to 124 atoms): 2 s each on one shared H100.", "rev-vdW-DF2 relaxation of a slab in our DFT code, 8 runs (120 to 124 atoms): 376 to 958 s each on 16 vCPUs (AMD EPYC, Intel Xeon).", "rev-vdW-DF2 single point on a slab in our DFT code, with a search for lower electronic states, 4 runs (120 to 124 atoms): 217 to 1,154 s each on 16 vCPUs (AMD EPYC).", "a search for a fragment's poses with the learned potential PET-MAD (104 atoms): 451 s on 16 vCPUs (AMD EPYC).", "a search for a fragment's poses among spectators with the learned potential PET-MAD (124 atoms): 619 s on 16 vCPUs (Intel Xeon).", "r²SCAN+rVV10 single point on a slab in our DFT code, with a search for lower electronic states, 2 runs (120 to 124 atoms): 475 to 756 s each on 16 vCPUs (Intel Xeon).", "optB88-vdW single point on a slab in our DFT code, with a search for lower electronic states, 2 runs (120 to 124 atoms): 198 to 264 s each on 16 vCPUs (Intel Xeon).", "RPBE single point on a slab in our DFT code, with a search for lower electronic states, 2 runs (120 to 124 atoms): 87 to 91 s each on 16 vCPUs (AMD EPYC).", "rev-vdW-DF2 force constants of an adsorbate by finite differences in our DFT code (124 atoms): 977 s on 16 vCPUs (AMD EPYC)."]}